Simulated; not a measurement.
{"formula": "TaNb6Rh", "space_group": "Amm2", "property": "optical response and colour of a metal", "method": {"name": "r²SCAN", "program": "dft", "known_error": "In our tests on 21 metals, its reflectance near 633 nm missed the measured one by 4 percentage points in the median, but by 19 to 28 in copper, TiN and AuAl₂, and in an earlier test by 38 in VN."}, "notes": ["The spectrum is that of independent particles, without local fields or spin–orbit coupling. The free electrons' damping isn't calculated, but taken as 0.1 eV. The transitions between bands are smeared by 0.1 eV, and their lifetimes, which would smooth peaks and dips, are left out.", "A reflectance is a flat surface's at normal incidence, and the colour is that of its mirror reflection in daylight. They and ε are means over polarisations. The film is free-standing and has that mean ε, and the sunlight is AM1.5G. The sphere is far smaller than the wavelength, and a value for a range is a mean over photon energy.", "The lowest plasmon is taken as the first energy at which ε₁ rises through zero with an ε₂ under 2, or under 5 if that zero is sharp. The strongest peak of energy loss can lie far higher. Over 8 eV ε₁ often grazes zero, so the plasmon can be many eV wide, and another zero could have counted. Its energy hasn't been tested against measurement."], "values": {"unscreened_plasma_energy_of_free_electrons_eV": 6.4, "least_unscreened_plasma_energy_over_polarisations_eV": 6.25, "polarisation_of_plasmon_and_onset": "none, as they are those of the mean ε", "lowest_plasmon_eV": 11.68, "interband_onset_eV": null, "reflectance_percent": {"450 nm": 58, "550 nm": 65, "633 nm": 66, "650 nm": 66}, "permittivity_at_633_nm": {"ε1": -9.5, "ε2": 30}, "interband_ε2": {"0.5 eV": 83, "0.75 eV": 54, "1 eV": 49, "1.25 eV": 45, "1.5 eV": 37, "2 eV": 29, "3 eV": 16, "5 eV": 17}, "plasmonic_quality_−ε1/ε2_at_633_nm": 0.31, "colour_CIELAB": {"L*": 84, "a*": -1, "b*": 5, "C*": 5}, "sunlight_absorbed_by_an_opaque_piece_percent": 31, "daylight_through_a_10_nm_film_percent": 16, "width_of_hyperbolic_range_eV": 0.0, "absorption_of_a_small_sphere_in_water_um2_per_um3": {"400 to 700 nm": 12, "700 to 1350 nm": 3.3}, "mean_interband_ε2_from_800_to_2500_nm": 51}, "structure": {"cell": {"a": 3.294, "b": 9.209, "c": 9.168}, "sites": [["Ta", "2a", 0, 0, 0], ["Nb", "2a", 0, 0, 0.494], ["Nb", "2b", 0.5, 0, 0.7476], ["Nb", "4d", 0, 0.249, 0.2459], ["Nb", "4e", 0.5, 0.2483, 0.496], ["Rh", "2b", 0.5, 0, 0.2436]], "relaxed_in": "r²SCAN", "starting_structure": "a calculated one from the Alexandria database"}, "ground_state": {"method": "r²SCAN", "program": "dft", "energy_above_hull_meV_per_atom": 0, "magnetic_order": "none"}, "notes_on_the_results": {"notes": ["The DFT code found the electrons' ground state again for the spectrum, with its own PAW datasets, at the structure that an earlier build had relaxed. The spectrum's ε₁ includes, at each photon energy, the part from the empty bands above those that are summed, and from the atoms' cores where their datasets allow that.", "The free electrons' plasma energy is 6.40 eV (6.3 along a, 6.5 along b and 6.5 along c). With the transitions between bands, the lowest plasmon lies at 11.68 eV, where the mean ε₁ rises through zero and ε₂, with the free electrons' part, is 1.9.", "Up to 8 eV, the mean ε₂ of the transitions between bands has a local peak of 19 at 4.7 eV. It is already over 1 at 0.3 eV, the lowest energy that is looked at, so no onset is given. A clear window, in which it stays under 1 just above the plasmon, is looked for only where the plasmon lies under 5 eV.", "At 633 nm, depending on the polarisation, it reflects 68% along a, 65% along b and 65% along c, a contrast of 3 points.", "The absorption of a small sphere of it in water has no strong, clear peak between 0.5 and 5 eV, but rises to 30 μm² per μm³ by 5 eV. The sphere's plasmon needs ε₁ near −3.5 and a small ε₂.", "From 4.18 eV to 4.54 eV, ε₁ is negative for one polarisation and positive for another. But to count as hyperbolic it has to be larger in size than ε₂ in both, and no such range is 0.05 eV wide. Within that stretch it comes nearest at 4.41 eV, where ε is 0.97 + 16i along a, −0.49 + 16i along b and −1.0 + 17i along c."]}, "run_times": {"this_property": ["r²SCAN single point with independent-particle optics (8 atoms, 448 k-points, 84 empty bands, k·p interpolation between 112 of the k-points): 2.5 min on 16 vCPUs (Intel Xeon)."]}}